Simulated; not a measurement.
{"material": "amorphous LaAlO₃", "defect": "As in place of Al", "method": "These results are calculated by density functional theory, in the hybrid HSE06 unless a key names another functional. The film is modelled by 6 periodic cells, with no surface, which were chosen from 8 for a low energy and a wide gap. First the learned potential PET-MAD-S 1.6 quenched them from the melt at about 60 K/ps, with springs to keep hot anions from pairing. r²SCAN then aged each by keeping whichever of over 100 local disturbances lowered it, and r²SCAN+rVV10 relaxed it to zero stress. Plain r²SCAN then relaxed its atoms once more. Each site is a random Al atom of a cell. The film only relaxes about the defect, and isn't melted or annealed with it, so an impurity that was there during growth may be bonded otherwise. Our plane-wave PAW DFT code relaxed each charge at fixed volume and spin, first in r²SCAN (500 eV) from distorted starts and from the neighbouring charges' structures, and then in HSE06 (450 eV) from the best of those, at the k-point (¼, ¼, ¼), with Γ too for the band edges. Spin–orbit coupling and zero-point motion are left out. Charged cells have Kumagai and Oba's correction, and vertical levels that of Gake et al., both in our own code, with the film's dielectric constants from perturbation theory in r²SCAN, at Γ in one to three of its cells.", "known_error": "In our tests, mostly on vacancies, H and main-group guests in oxides and nitrides, a site's thermodynamic level in HSE06 moved by 0.05 eV in VASP at the same structures (root mean square), by 0.2 in a cell four times as large, and by 0.2 with 60% more starts, which moved a mean of six sites by 0.1. Most hardly moved, and a few by 1 eV or more. Those starts moved HSE06's vertical levels by 0.4 eV, and formation energies in both HSE06 and r²SCAN by 0.2, apart from two sites in Si₃N₄. Where we compared them, HSE06's gaps of such cells lay from about 1.5 eV under measured ones (SiO₂ and AlN) to about 1 over (Nb₂O₅), so whether a level near an edge is in a real film's gap isn't settled.", "check_against_measurements": "In HSE06, eleven vertical levels in amorphous oxides were 0.9 eV from measured absorption, photoemission and detrapping energies (root mean square), which misses our bar of 0.6, though an absorption also has the attraction that these leave out. The error in a change was 1.2 eV, against 2.1 for predicting none. HSE06's thermodynamic levels in two silicate glasses failed against redox potentials in melts: under 80% of pairs were in order, and changes were worse than predicting none. A melt compensates each charge and these cells don't, and the errors follow the defect's charge, by about 1 eV for each unit.", "definitions": "A level is the Fermi level at which two relaxed charges are equal in energy, whatever barrier lies between them. A vertical level keeps the atoms of its first charge, and has no attraction between electron and hole. Each method's edges are its own highest filled and lowest empty levels of the same cell with nothing added. They can be tail states, and they and the film's own traps can lie on the miscoordinated atoms that a fast quench leaves. U is the level at which a charge gains an electron less that at which it loses one. It is given only at sites where every carrier is on or beside the defect, and the spin on the As changes in both steps with no bond between anions made or broken, so its mean needn't be the difference of the mean levels. A carrier counts as spread if under about half of it lies in a sphere of 15 atoms' volume. So small a cell can't hold a shallow, hydrogen-like state. A state with no unpaired electron is spin-restricted. Each method has its own state of each charge, which is the lowest that it found, except that one with a spread carrier has to be 0.7 eV lower to count, and one with a carrier trapped elsewhere 0.5 eV. Charges that weren't tried can be lower, as the film itself can trap further carriers. A bond is any contact within 0.45 Å of the covalent radii's sum that no third atom bridges at over 80°. Formation energies have the Fermi level at the method's own valence edge, and exchange atoms with black As and fcc Al. They leave out what the glass itself gained, where undoing the defect shows a gain. If the As held all the change, its formal valence would be the charge plus 3.", "charges_tried": ["+2", "+1", "0", "−1"], "sites": 6, "levels": [{"charges": "+2/+1", "above_valence_edge_in_hse06_ev": {"mean": 3.1, "standard_deviation": 0.27, "sites": 6}, "below_conduction_edge_in_hse06_ev": {"mean": 2.17, "standard_deviation": 0.24, "sites": 6}, "above_valence_edge_by_site_in_hse06_ev": [2.87, 3.57, 3.12, 3.13, 3.07, 2.82], "above_valence_edge_in_r2scan_ev": {"mean": 2.16, "standard_deviation": 0.27, "sites": 6}}, {"charges": "+1/0", "above_valence_edge_in_hse06_ev": {"mean": 1.47, "standard_deviation": 0.24, "sites": 6}, "below_conduction_edge_in_hse06_ev": {"mean": 3.79, "standard_deviation": 0.23, "sites": 6}, "above_valence_edge_by_site_in_hse06_ev": [1.49, 1.94, 1.35, 1.42, 1.34, 1.3], "above_valence_edge_in_r2scan_ev": {"mean": 0.71, "standard_deviation": 0.28, "sites": 6}}, {"charges": "0/−1", "above_valence_edge_in_hse06_ev": {"mean": 4.27, "standard_deviation": 0.18, "sites": 6}, "below_conduction_edge_in_hse06_ev": {"mean": 0.99, "standard_deviation": 0.15, "sites": 6}, "above_valence_edge_by_site_in_hse06_ev": [4.05, 4.44, 4.22, 4.48, 4.35, 4.1], "above_valence_edge_in_r2scan_ev": {"mean": 3.38, "standard_deviation": 0.15, "sites": 6}}, {"charges": "+2/0", "above_valence_edge_in_hse06_ev": {"mean": 2.28, "standard_deviation": 0.24, "sites": 6}, "below_conduction_edge_in_hse06_ev": {"mean": 2.98, "standard_deviation": 0.22, "sites": 6}, "above_valence_edge_by_site_in_hse06_ev": [2.18, 2.75, 2.24, 2.27, 2.2, 2.06], "above_valence_edge_in_r2scan_ev": {"mean": 1.44, "standard_deviation": 0.26, "sites": 6}}], "vertical_levels": [{"from_charge": "+2", "to_charge": "+1", "above_valence_edge_in_hse06_ev": {"mean": 5.03, "sites": 1}, "below_conduction_edge_in_hse06_ev": {"mean": 0.17, "sites": 1}, "above_valence_edge_by_site_in_hse06_ev": [null, null, null, null, null, 5.03], "notes_on_hse06": ["At 5 of the 6 sites there is no value, as a carrier lay away from the defect, the orbital nearest the gap wasn't the defect's, the changed state wasn't found on it, or a calculation failed. The mean leaves such sites out."]}, {"from_charge": "+1", "to_charge": "+2", "above_valence_edge_in_hse06_ev": {"mean": 0.44, "standard_deviation": 0.2, "sites": 6}, "below_conduction_edge_in_hse06_ev": {"mean": 4.83, "standard_deviation": 0.24, "sites": 6}, "above_valence_edge_by_site_in_hse06_ev": [0.5, 0.72, 0.24, 0.24, 0.59, 0.34]}, {"from_charge": "+1", "to_charge": "0", "above_valence_edge_in_hse06_ev": {"mean": 3.78, "standard_deviation": 0.21, "sites": 6}, "below_conduction_edge_in_hse06_ev": {"mean": 1.48, "standard_deviation": 0.25, "sites": 6}, "above_valence_edge_by_site_in_hse06_ev": [3.87, 4.12, 3.52, 3.63, 3.86, 3.7]}, {"from_charge": "0", "to_charge": "+1", "above_valence_edge_in_hse06_ev": {"mean": -0.02, "standard_deviation": 0.18, "sites": 3}, "below_conduction_edge_in_hse06_ev": {"mean": 5.31, "standard_deviation": 0.19, "sites": 3}, "above_valence_edge_by_site_in_hse06_ev": [-0.12, 0.19, null, -0.11, null, null], "notes_on_hse06": ["At 2 of the 6 sites it lies within the valence band.", "At 3 of the 6 sites there is no value, as a carrier lay away from the defect, the orbital nearest the gap wasn't the defect's, the changed state wasn't found on it, or a calculation failed. The mean leaves such sites out."]}, {"from_charge": "0", "to_charge": "−1", "above_valence_edge_in_hse06_ev": {"mean": 5.87, "sites": 1}, "below_conduction_edge_in_hse06_ev": {"mean": -0.54, "sites": 1}, "above_valence_edge_by_site_in_hse06_ev": [null, null, 5.87, null, null, null], "notes_on_hse06": ["At 5 of the 6 sites there is no value, as a carrier lay away from the defect, the orbital nearest the gap wasn't the defect's, the changed state wasn't found on it, or a calculation failed. The mean leaves such sites out.", "At 1 of the 6 sites it lies within the conduction band."]}, {"from_charge": "−1", "to_charge": "0", "above_valence_edge_in_hse06_ev": {"mean": 1.88, "standard_deviation": 0.66, "sites": 6}, "below_conduction_edge_in_hse06_ev": {"mean": 3.39, "standard_deviation": 0.68, "sites": 6}, "above_valence_edge_by_site_in_hse06_ev": [1.95, 1.69, 1.4, 2.2, 2.97, 1.08]}], "u_by_charge_in_hse06_ev": {"+1": {"mean": -1.62, "standard_deviation": 0.15, "sites": 6}, "0": {"mean": 2.8, "standard_deviation": 0.23, "sites": 6}}, "states_in_hse06": [{"charge": "+2", "sites_where_it_is_the_lowest_of_the_charges_tried_somewhere_in_the_gap": 6, "sites_by_unpaired_electrons": {"0": 6}, "bonds_of_the_added_As": {"O": {"mean_number": 4.0, "mean_length_angstrom": 1.69}}, "formation_energy_in_r2scan_ev": {"mean": 2.19, "standard_deviation": 0.76, "sites": 6}}, {"charge": "+1", "sites_by_where_its_carriers_lie": {"on or beside the defect": 6}, "sites_where_it_is_the_lowest_of_the_charges_tried_somewhere_in_the_gap": 0, "sites_by_unpaired_electrons": {"1": 6}, "sites_by_element_with_most_spin": {"As": 6}, "spin_on_the_added_As_where_the_state_has_unpaired_electrons": {"mean": 0.35, "standard_deviation": 0.01, "sites": 6}, "bonds_of_the_added_As": {"O": {"mean_number": 4.0, "mean_length_angstrom": 1.81}}, "formation_energy_in_r2scan_ev": {"mean": 4.35, "standard_deviation": 0.51, "sites": 6}}, {"charge": "0", "sites_by_where_its_carriers_lie": {"on or beside the defect": 6}, "sites_where_it_is_the_lowest_of_the_charges_tried_somewhere_in_the_gap": 6, "sites_by_unpaired_electrons": {"0": 6}, "bonds_of_the_added_As": {"O": {"mean_number": 3.0, "mean_length_angstrom": 1.77}, "La": {"mean_number": 0.5, "mean_length_angstrom": 3.21}, "Al": {"mean_number": 0.2, "mean_length_angstrom": 2.59}}, "formation_energy_in_r2scan_ev": {"mean": 5.07, "standard_deviation": 0.47, "sites": 6}}, {"charge": "−1", "sites_by_where_its_carriers_lie": {"on or beside the defect": 6}, "sites_where_it_is_the_lowest_of_the_charges_tried_somewhere_in_the_gap": 6, "sites_by_unpaired_electrons": {"1": 6}, "sites_by_element_with_most_spin": {"As": 6}, "spin_on_the_added_As_where_the_state_has_unpaired_electrons": {"mean": 0.56, "standard_deviation": 0.08, "sites": 6}, "bonds_of_the_added_As": {"O": {"mean_number": 2.3, "mean_length_angstrom": 1.82}, "La": {"mean_number": 1.2, "mean_length_angstrom": 3.23}}, "formation_energy_in_r2scan_ev": {"mean": 8.45, "standard_deviation": 0.42, "sites": 6}}], "film": {"cells": 6, "atoms_in_a_cell": {"Al": 21, "La": 21, "O": 63}, "atoms_of_all_its_cells_by_number_of_bonds_in_r2scan": {"Al": {"4": 109, "5": 17}, "La": {"5": 3, "6": 33, "7": 62, "8": 23, "9": 5}, "O": {"3": 127, "4": 239, "5": 12}}, "density_in_r2scan_rvv10_g_per_cm3": 4.96, "static_dielectric_constant_in_r2scan": 16.1, "electronic_dielectric_constant_in_r2scan": 3.51, "gap_in_hse06_ev": 5.27, "gap_in_r2scan_ev": 4.18, "cells_found_to_trap_one_hole_stably_with_nothing_added_in_hse06": "6 of 6", "level_of_that_hole_above_valence_edge_in_hse06_ev": {"mean": 0.91, "standard_deviation": 0.12, "sites": 6}, "cells_found_to_trap_one_electron_stably_with_nothing_added_in_hse06": "6 of 6", "level_of_that_electron_above_valence_edge_in_hse06_ev": {"mean": 4.81, "standard_deviation": 0.15, "sites": 6}}, "run_times": ["a batch of r²SCAN relaxations in our DFT code, 142 runs (105 atoms): 17 to 1,534 s each on 16 vCPUs (AMD EPYC, Intel Xeon).", "a batch of r²SCAN single points in our DFT code, 6 runs (105 atoms): 11 to 14 s each on 16 vCPUs (AMD EPYC).", "a batch of HSE06 relaxations in our DFT code, 39 runs (105 atoms): 94 to 854 s each on 16 vCPUs (AMD EPYC).", "a batch of HSE06 single points in our DFT code, 12 runs (105 atoms): 31 to 1,225 s each on 16 vCPUs (AMD EPYC)."]}